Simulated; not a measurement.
{"formula": "K2FeF5", "space_group": "C2/m", "property": "electric field gradients and quadrupole couplings", "method": {"name": "r²SCAN+U (U = 2.5 eV on Fe)", "program": "dft", "known_error": "In our tests on 74 crystals, none a known magnet or with a U, 83 quadrupole couplings lay typically 10% from the measured ones, but small ones can be far off, and in four salts with nearly degenerate d orbitals Fe's Mössbauer splittings were mostly 1.6 to 3 times too large."}, "notes": ["The gradients are for atoms at rest. Vzz is the tensor's principal value of largest size. A coupling is the size of eQVzz/h, for the isotope's tabulated quadrupole moment Q (Stone, IAEA, INDC(NDS)-0833, 2021). A site's number counts its element's sites in the structure's order.", "The gradients are those of the magnetic state, whose order, uneven filling of the orbitals or slight distortion can give a site a gradient or an asymmetry that the structure's symmetry forbids. Where it makes a site's atoms differ, the largest is given. An NQR line leaves out the hyperfine field of that order, which would split it.", "The remaining notes are on the crystal's structure and ground state.", "In our tests on five chlorides and bromides, the gap in r²SCAN with a U was up to 1.5 eV too narrow. We have tested no fluoride, whose gap may be several eV too narrow.", "r²SCAN+U can choose the wrong magnetic order, or give one to a crystal that really has none."], "values": {"sites": {"K1": {"Vzz_1e21_V_per_m2": -0.86, "asymmetry": 0.22, "Vzz_axis": "at 26° to its shortest bond (to F)", "isotope": "39K", "quadrupole_coupling_size_MHz": 1.25, "highest_NQR_line_MHz": 0.629}, "K2": {"Vzz_1e21_V_per_m2": -1.24, "asymmetry": 0.06, "Vzz_axis": "towards a neighbouring F", "isotope": "39K", "quadrupole_coupling_size_MHz": 1.81, "highest_NQR_line_MHz": 0.907}, "Fe": {"Vzz_1e21_V_per_m2": -2.28, "asymmetry": 0.6}, "F1": {"Vzz_1e21_V_per_m2": 10.2, "asymmetry": 0.23}, "F2": {"Vzz_1e21_V_per_m2": 6.32, "asymmetry": 0.07}, "F3": {"Vzz_1e21_V_per_m2": 6.61, "asymmetry": 0.22}, "F4": {"Vzz_1e21_V_per_m2": 6.47, "asymmetry": 0.2}}}, "structure": {"cell": {"a": 13.051, "b": 5.716, "c": 7.259, "beta": 118.4}, "sites": [["K", "4i", 0.0276, 0, 0.7542], ["K", "4i", 0.3329, 0, 0.7282], ["Fe", "4i", 0.313, 0, 0.2224], ["F", "4e", 0.25, 0.25, 0], ["F", "4i", 0.1576, 0, 0.1937], ["F", "4i", 0.4438, 0, 0.1708], ["F", "8j", 0.1357, 0.2579, 0.5748]], "relaxed_in": "r²SCAN+U (U = 2.5 eV on Fe)", "starting_structure": "a measured one from the Crystallography Open Database"}, "ground_state": {"method": "r²SCAN+U", "program": "dft", "energy_above_hull_meV_per_atom": 0, "magnetic_order": "antiferromagnetic"}, "run_times": {"this_property": ["r²SCAN+U single point with electric field gradients (16 atoms, 200 k-points, spin-polarised): 34 s on 16 vCPUs (AMD EPYC)."]}}